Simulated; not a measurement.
{"formula": "KLi4Pd3F12", "space_group": "Im-3", "property": "relaxed structure and formation energy", "method": {"name": "r²SCAN", "program": "dft", "known_error": "On oxides and halides in our tests, it missed measured formation enthalpies by 0.07 eV per atom and volumes by 1% on average. Its competing phases and elements may have used any of our builds. Put on one zero, their energies agreed within 0.13 meV per atom in nine of ten, but about one magnetic run in fifty ended in another state."}, "notes": ["A learned potential took the relaxation's first steps, and DFT finished it. No distortion of lower symmetry was looked for, except any that an order of spins or orbitals brings, so the crystal may be unstable against one.", "The hull is built from a list of measured and predicted phases of these elements, in the same method. Most of those were relaxed by a learned potential and then loosely by DFT, which in a few left the potential's cell as it was.", "In our tests the cohesive energies of 22 transition metals missed by 0.4 eV per atom on average, and a compound carries its elements' errors in proportion.", "The states at the Fermi level are averaged over about 0.1 eV.", "The formation energy is relative to bcc K, bcc Li, fcc Pd (ferromagnetic in r²SCAN, unlike the real metal; the moments lower that metal by about 10 meV per Pd atom) and F₂ molecules.", "Our list of phases has no other structure of this formula, so none was compared.", "Without a U, r²SCAN can turn an insulating oxide or halide with moments into a metal.", "r²SCAN can give a metal moments that are too large, or that the real one lacks, and can choose the wrong order."], "caution": "Some of these results are doubtful; see the notes after them.", "values": {"formation_energy_eV_per_atom": -2.316, "energy_above_hull_meV_per_atom": 7, "cohesive_energy_eV_per_atom": 3.82, "band_gap_eV": 0.0, "states_at_fermi_level_per_eV_per_atom": 0.59, "unenhanced_sommerfeld_coefficient_mJ_per_K2_per_mol_of_atoms": 1.4, "density_g_per_cm3": 4.62, "volume_Å3_per_atom": 11.05, "magnetic_order": "ferromagnetic", "kind_of_order_is_decided_in_this_method": false, "net_moment_μB_per_formula_unit": 1.0, "dimensions_of_bonding": 3, "is_polar": false, "nearest_neighbours_Å": {"Pd–F": 1.98, "Li–F": 2.04, "K–F": 2.74}, "neighbours": {"K": "12 F at 2.74 Å [KF₁₂ icosahedron]", "Li": "6 F at 2.04 Å [LiF₆ octahedron]", "Pd": "8 F (4 at 1.98 and 4 at 2.83 Å) [PdF₄ square]", "F": "2 Pd at 1.98 and 2.83 Å, 2 Li at 2.04 Å and 1 K at 2.74 Å"}, "shortest_distances_of_other_pairs_Å": {"K–Li": 3.3, "Li–Pd": 3.3, "K–Pd": 3.81, "Li–Li": 3.81, "Pd–Pd": 3.81}, "lowest_mixture_of_other_formulas": [{"formula": "LiF", "space_group": "Fm-3m", "share_of_atoms": 0.4, "formation_energy_eV_per_atom": -3.171, "structure_is_from": "the Materials Project"}, {"formula": "PdF2", "space_group": "Pa-3", "share_of_atoms": 0.375, "formation_energy_eV_per_atom": -1.412, "structure_is_from": "the Materials Project"}, {"formula": "K2PdF6", "space_group": "P-3m1", "share_of_atoms": 0.225, "formation_energy_eV_per_atom": -2.335, "structure_is_from": "the Materials Project"}], "energy_above_that_mixture_meV_per_atom": 7}, "structure": {"cell": {"a": 7.616}, "sites": [["K", "2a", 0, 0, 0], ["Li", "8c", 0.25, 0.25, 0.25], ["Pd", "6b", 0, 0.5, 0.5], ["F", "24g", 0, 0.1792, 0.3124]], "relaxed_in": "r²SCAN", "before_relaxation": {"source": "a calculated one from the Alexandria database", "space_group": "Im-3", "cell": {"a": 7.8}, "sites": [["K", "2a", 0, 0, 0], ["Li", "8c", 0.25, 0.25, 0.25], ["Pd", "6b", 0, 0.5, 0.5], ["F", "24g", 0, 0.1769, 0.3137]]}}, "notes_on_the_results": {"notes": ["Through its 6 F, Li shares edges with 6 Pd, and corners with 6 Li (Li–F–Li 139°). Through its 8 F, Pd shares edges with 8 Li and 4 Pd. That count leaves out K.", "The PdF₂ in the mixture lies 2 meV per atom below its usual form, which is in space group P4_2/mnm (COD 2310524).", "The relaxed crystal is itself among the listed phases, one from Alexandria.", "The magnetic order is undecided, since the lowest states are too close to rank with confidence.", "Its Fermi level lies less than 0.1 eV above a gap of about 0.3 eV, with 2 electrons between them for every 20 atoms, and about 0.2 eV below a gap of about 1.6 eV, with 1 hole between them for every 20 atoms. A functional without exact exchange, or a high symmetry, can spread out a carrier that the real crystal traps."]}, "run_times": {"relaxation_and_ground_state": ["The learned potential PET-MAD, first guess at the structure, which DFT may not use (20 atoms): 12 s on 4 vCPUs (AMD EPYC).", "r²SCAN single point, 4 runs (20 atoms): from 9 s (5×5×5 k-mesh, light settings) to 15 s (4×4×4 k-mesh, spin-polarised) on 4 vCPUs (Intel Xeon), summing to 51 s.", "r²SCAN single point, 5 runs (spin-polarised): from 12 s (20 atoms, 5×5×5 k-mesh, light settings) to 34 s (40 atoms, 256 k-points) on 16 vCPUs, summing to 88 s.", "r²SCAN relaxation (20 atoms, 6×6×6 k-mesh, spin-polarised, 5 steps): 11 s on 16 vCPUs (Intel Xeon).", "r²SCAN single point with band energies, 2 runs (20 atoms, 8×8×8 k-mesh, spin-polarised): 18 s (bands at 17 k-points) and 28 s (bands at 57 k-points) on 16 vCPUs (Intel Xeon).", "Together these used 43 vCPU-minutes."]}}